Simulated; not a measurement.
{"formula": "Cs2HgSn3Se8", "space_group": "P2_12_12_1", "property": "a calculation that gave no result", "of": "the gap in a hybrid made for molecules, with unscreened exchange at long range", "method": {"name": "a long-range corrected hybrid, starting from the crystal as relaxed in r²SCAN+rVV10", "program": "The DFT code and perhaps", "settings": {"hybrid": "LC-wPBE"}, "in_general": "CAM-B3LYP (Yanai et al., 2004) and LC-ωPBE (Vydrov and Scuseria, 2006) lack a crystal's screening. Spin–orbit coupling and zero-point motion are left out. Allowing for those, in our tests CAM-B3LYP's gaps were 1 to 3 eV too wide in semiconductors and main-group oxides, and LC-ωPBE's 4 to 5, reaching 5 and 7 with partly filled d shells. CAM-B3LYP was within about 1 eV in alkali halides and alkaline-earth fluorides. The DFT code gives the levels and the moments. Our own scripts find the band edges, taking levels between the k-mesh's points from a like hybrid of shorter range."}, "notes": ["Its times may leave out other runs that it had begun."], "structure": {"cell": {"a": 7.962, "b": 12.639, "c": 18.569}, "sites": [["Cs", "4a", 0.2394, 0.1851, 0.1577], ["Cs", "4a", 0.2493, 0.119, 0.5487], ["Hg", "4a", 0.016, 0.9972, 0.3464], ["Sn", "4a", 0.0091, 0.4787, 0.6537], ["Sn", "4a", 0.2329, 0.4245, 0.9843], ["Sn", "4a", 0.2396, 0.4425, 0.3237], ["Se", "4a", 0.0068, 0.117, 0.9494], ["Se", "4a", 0.0144, 0.1077, 0.7379], ["Se", "4a", 0.0263, 0.8744, 0.2286], ["Se", "4a", 0.0357, 0.8666, 0.4594], ["Se", "4a", 0.2359, 0.6347, 0.1593], ["Se", "4a", 0.2347, 0.6236, 0.955], ["Se", "4a", 0.2393, 0.8584, 0.8509], ["Se", "4a", 0.2428, 0.6419, 0.354]], "relaxed_in": "r²SCAN+rVV10", "starting_structure": "a measured one from the Crystallography Open Database"}, "notes_on_the_results": {"notes": ["The run of LC-ωPBE didn't finish."]}, "run_times": {"this_calculation": ["LC-ωPBE single point (56 atoms, 4 k-points): 17 min on 32 vCPUs (AMD EPYC).", "The DFT code, double-range-separated hybrid single point with band energies, unfinished (56 atoms, 4 k-points, bands at 1 k-point): 13 h on 32 vCPUs (AMD EPYC).", "Together these used 409 vCPU-hours."]}}